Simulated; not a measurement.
{"material": "amorphous As₂₆Ge₆In₆Se₆₂", "family": "selector and phase-change alloys", "design": {"base": "Se", "second": "In", "second_percent": 6, "third": "Ge", "third_percent": 6, "fourth": "As", "fourth_percent": 26}, "nominal_atomic_percent": {"As": 26.0, "Ge": 6.0, "In": 6.0, "Se": 62.0}, "method": "One cell of this glass, which learned potentials quenched from the melt and DFT then relaxed. One cell's values scatter about the glass's. The melts were cooled under a load, which was chosen to bring six trial glasses near their measured densities. So fast a quench leaves more disorder than a real glass has, and the composition may really crystallise or unmix. VASP then calculated the cells in r²SCAN+rVV10 at one k-point, without spin. A cell counts as relaxed if no force is over 0.15 eV/Å. A learned potential proposes how the ions follow a strain or a field, and directions in which it slides are pinned. That can leave one cell's modulus a fifth too high. The moduli are Voigt's averages, an upper bound. Neighbours are counted within 0.4 Å of the sum of their covalent radii but not across four-membered rings, and their means are over the atoms. The mean bond length averages each kind of bond's median. The formation energy is from the elements' crystals and molecules, whose runs had their own cutoff and k-meshes, with no correction. The electrons' responses are plain r²SCAN's. The spectrum is of independent electrons on a finer mesh, with the empty bands raised by HSE06's shift. Tauc's line is fitted where α is 100,000 to 400,000 per cm. The index is at 1550 nm, from that spectrum alone. The index leaves out the defects' absorption, below the Tauc gap or under 0.25 eV in r²SCAN. A nearly gapless cell's index can be a fifth from the others'.", "check_against_measurements": {"summary": "Against measurements on chalcogenide films and glasses, this method's mean error, and its root-mean-square error in a change, were: density 3% low and 4% (32 cases, and 1 with no value); Young's modulus 14% low and 20% (32 cases); index 7% high and 11% (18 cases); dielectric constant κ 4% high and 24% (8 cases, and 2 with no value); Tauc gap 22% low and 29% (27 cases). Over amorphous materials of all sorts, they were 1% high and 2% for 50 bond lengths, and 1% high and 13% for 53 coordination numbers. Between like materials the Tauc gap did no better than predicting no change. There were too few cases to judge dielectric constant κ. No formation energy or thermal conductivity was compared.", "properties": {"density": {"bar": "met", "least_change_taken_as_resolved": "10%"}, "Young's modulus": {"bar": "missed, with an error in a change of 20%, against a bar of 13% and 44% for predicting no change", "least_change_taken_as_resolved": "22%"}, "refractive index": {"bar": "missed, with an error in a change of 11%, against a bar of 3.5% and 22% for predicting no change", "least_change_taken_as_resolved": "13%"}, "mean bond length": {"bar": "missed, with an error in a change of 2.7% among films, against a bar of 2% and 22% for predicting no change", "least_change_taken_as_resolved": "4%"}, "mean coordination number": {"bar": "missed, with an error in a change of 13% (15% among films), against a bar of 10% and 69% for predicting no change", "least_change_taken_as_resolved": "17%"}}, "failed": {"Tauc gap, between like materials": "an error in a change of 29%, against a bar of 9% and 24% for predicting no change"}}, "atoms_in_the_cell": {"As": 26, "Ge": 6, "In": 6, "Se": 62}, "density_g_per_cm3": 4.495, "youngs_modulus_gpa": 16.532, "mean_coordination": 2.56, "mean_bond_length_angstrom": 2.455, "formation_energy_ev_per_atom": -0.136, "refractive_index": 2.764, "tauc_gap_ev": 1.533, "bulk_modulus_gpa": 12.705, "shear_modulus_gpa": 6.442, "electronic_dielectric_constant": 7.794, "hse06_gap_between_levels_at_gamma_ev": 0.794, "failures": [], "structure_from_the_learned_potential": {"cubic_cell_side_angstrom": 14.233, "positions_angstrom": {"As": [[3.636, 3.651, 6.539], [4.409, 2.16, 9.723], [6.219, 4.342, 13.624], [9.7, 5.229, 12.98], [5.328, 10.492, 14.059], [6.557, 5.647, 1.47], [11.909, 6.542, 10.59], [7.711, 5.611, 5.186], [13.814, 1.221, 1.088], [12.13, 2.205, 10.304], [1.176, 1.729, 8.705], [9.151, 11.957, 4.792], [13.337, 5.473, 12.468], [0.257, 8.363, 2.609], [11.291, 5.753, 4.594], [4.386, 12.749, 13.341], [12.02, 9.888, 4.768], [10.467, 0.577, 0.59], [14.159, 10.451, 9.63], [13.503, 3.619, 3.347], [2.035, 11.239, 1.311], [1.973, 13.512, 8.563], [6.635, 9.322, 7.934], [9.107, 9.411, 10.274], [8.413, 8.567, 13.933], [1.699, 8.744, 5.52]], "Ge": [[10.841, 13.817, 11.461], [2.255, 3.933, 12.58], [9.321, 0.995, 5.488], [0.106, 7.485, 8.505], [4.482, 7.108, 13.027], [6.963, 3.196, 7.615]], "In": [[8.279, 8.735, 3.423], [2.417, 12.136, 5.205], [3.154, 1.01, 1.878], [11.439, 7.908, 1.402], [5.51, 12.536, 2.895], [4.484, 11.734, 9.904]], "Se": [[11.724, 4.041, 13.547], [2.796, 6.082, 11.714], [12.565, 10.712, 11.409], [2.189, 7.341, 3.635], [2.033, 12.518, 10.701], [6.836, 11.347, 4.781], [5.411, 1.977, 6.337], [9.943, 1.188, 9.985], [12.858, 9.229, 7.947], [1.488, 3.911, 0.557], [8.024, 11.087, 8.928], [4.769, 9.243, 9.416], [11.525, 0.895, 4.667], [3.576, 3.561, 1.811], [8.882, 13.802, 2.164], [9.209, 2.942, 6.839], [4.281, 10.302, 2.077], [7.953, 7.64, 9.097], [13.133, 1.226, 8.275], [11.162, 11.972, 10.016], [1.448, 0.041, 0.19], [5.932, 13.098, 11.58], [3.579, 4.266, 8.885], [9.958, 5.153, 10.556], [6.517, 6.234, 12.127], [9.187, 13.27, 6.83], [7.912, 1.204, 3.524], [12.998, 5.534, 8.695], [0.33, 3.819, 11.178], [13.253, 4.322, 5.584], [0.379, 1.429, 3.395], [1.759, 2.074, 6.432], [3.847, 14.104, 4.176], [7.658, 10.002, 12.15], [0.74, 11.545, 3.263], [12.389, 13.508, 1.194], [13.557, 6.48, 1.488], [8.338, 3.261, 13.304], [6.406, 7.557, 4.712], [9.48, 13.198, 13.276], [4.386, 6.747, 1.116], [9.801, 6.377, 6.38], [12.774, 7.606, 5.109], [6.05, 3.944, 2.977], [10.71, 8.551, 13.24], [11.644, 10.267, 2.484], [0.524, 12.538, 6.975], [11.266, 2.594, 3.063], [3.787, 2.168, 12.074], [5.521, 14.108, 0.763], [3.743, 9.984, 5.731], [1.101, 9.211, 0.492], [9.526, 6.606, 2.522], [9.67, 9.686, 5.624], [6.386, 5.459, 7.192], [2.013, 7.011, 7.196], [6.778, 2.643, 9.92], [12.878, 0.643, 12.004], [3.769, 9.378, 12.647], [4.155, 13.264, 7.754], [8.224, 10.326, 1.395], [0.809, 8.41, 10.604]]}}, "structure_relaxed_by_dft": {"cubic_cell_side_angstrom": 14.332, "positions_angstrom": {"As": [[3.675, 3.682, 6.725], [4.292, 1.808, 10.036], [6.416, 4.434, 13.331], [9.813, 5.322, 12.887], [5.242, 10.711, 14.16], [7.073, 5.623, 1.165], [12.393, 6.659, 10.83], [7.84, 5.524, 5.673], [13.9, 1.406, 1.075], [12.266, 2.117, 10.382], [1.165, 1.698, 8.741], [9.089, 11.87, 4.741], [13.585, 5.341, 12.748], [0.144, 8.508, 2.547], [11.371, 5.877, 4.78], [4.287, 12.931, 13.405], [11.96, 9.938, 4.774], [10.458, 0.66, 0.608], [14.187, 10.731, 9.734], [13.325, 3.658, 3.323], [1.866, 11.388, 1.153], [1.973, 13.62, 8.485], [6.794, 9.685, 7.971], [9.153, 9.558, 10.445], [8.264, 8.548, 13.986], [1.68, 8.836, 5.37]], "Ge": [[10.969, 13.82, 11.647], [2.395, 4.03, 12.805], [9.329, 0.839, 5.517], [0.259, 7.746, 8.501], [4.621, 7.257, 13.096], [6.949, 2.901, 7.701]], "In": [[8.003, 8.619, 3.612], [2.29, 12.227, 5.025], [3.264, 1.096, 1.815], [11.226, 7.85, 1.469], [5.451, 12.643, 2.926], [4.455, 11.903, 9.928]], "Se": [[11.763, 4.092, 13.662], [2.784, 6.227, 11.972], [12.794, 10.689, 11.707], [2.174, 7.498, 3.434], [2.002, 12.723, 10.686], [6.735, 11.286, 4.758], [5.416, 2.06, 6.13], [10.101, 1.065, 10.099], [12.921, 9.359, 8.089], [1.734, 4.184, 0.743], [8.156, 11.361, 9.211], [4.881, 9.438, 9.384], [11.516, 0.814, 4.662], [3.835, 3.626, 1.757], [8.973, 13.815, 2.181], [9.218, 2.682, 6.998], [4.093, 10.48, 2.004], [8.03, 7.914, 9.034], [13.24, 1.084, 8.364], [11.237, 11.836, 10.36], [1.46, 0.28, 0.138], [5.86, 13.298, 11.657], [3.761, 4.002, 9.113], [10.347, 5.442, 10.544], [6.531, 6.342, 11.892], [9.196, 13.178, 6.782], [7.829, 0.954, 3.61], [13.518, 5.676, 8.948], [0.445, 3.598, 11.508], [13.116, 4.334, 5.624], [0.327, 1.625, 3.403], [1.7, 2.243, 6.486], [3.761, 14.244, 4.162], [7.669, 10.14, 12.281], [0.572, 11.778, 3.109], [12.463, 13.784, 1.178], [13.463, 6.58, 1.537], [8.389, 3.294, 12.771], [6.398, 7.419, 5.236], [9.547, 13.286, 13.44], [4.98, 6.987, 1.105], [9.95, 6.43, 6.633], [12.862, 7.729, 5.199], [6.74, 3.99, 2.668], [10.602, 8.436, 13.35], [11.58, 10.23, 2.476], [0.528, 12.56, 6.953], [11.129, 2.562, 3.13], [4.189, 2.446, 12.445], [5.553, 14.187, 0.742], [3.686, 10.128, 5.629], [0.9, 9.327, 0.405], [9.272, 6.443, 2.575], [9.627, 9.645, 5.65], [6.678, 5.25, 7.781], [1.984, 7.089, 7.011], [6.704, 1.818, 9.808], [12.999, 0.598, 12.133], [3.801, 9.485, 12.718], [4.187, 13.451, 7.76], [8.049, 10.133, 1.503], [1.224, 8.849, 10.387]]}}, "run_times": ["melt and quench on a learned NEP in LAMMPS, and an anneal on PET-MAD-S 1.6, 6 runs (100 atoms): 750 to 812 s each on 4 vCPUs (Intel Xeon).", "r²SCAN+rVV10 relaxation in VASP, 6 runs (100 atoms): 563 to 3,351 s each on 16 vCPUs (AMD EPYC, Intel Xeon).", "r²SCAN response to a field in VASP, 2 runs (100 atoms): 2,468 to 2,662 s each on 16 vCPUs (AMD EPYC, Intel Xeon).", "r²SCAN+rVV10 force constants in VASP, 2 runs (100 atoms): 611 to 678 s each on 16 vCPUs (AMD EPYC).", "r²SCAN+rVV10 elastic constants in VASP, 6 runs (100 atoms): 860 to 1,310 s each on 16 vCPUs (AMD EPYC, Intel Xeon).", "HSE06 levels in VASP, 4 runs (100 atoms): 221 to 290 s each on 16 vCPUs (AMD EPYC).", "r²SCAN optical spectrum in VASP, 4 runs (100 atoms): 535 to 1,130 s each on 16 vCPUs (AMD EPYC, Intel Xeon).", "r²SCAN response to a field in VASP, with no result, 2 runs: 101 to 204 s each on 16 vCPUs (AMD EPYC)."]}